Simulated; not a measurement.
{"formula": "PdSnS4", "space_group": "P2/m", "property": "relaxed structure and formation energy", "method": {"name": "r²SCAN+rVV10", "program": "dft", "known_error": "On layered crystals in our tests, it missed measured formation enthalpies by 0.08 eV per atom and volumes by 1.9% on average. Its competing phases and elements may have used any of our builds. Put on one zero, their energies agreed within 0.13 meV per atom in nine of ten, but about one magnetic run in fifty ended in another state."}, "notes": ["A learned potential took the relaxation's first steps, and DFT finished it. No distortion of lower symmetry was looked for, except any that an order of spins or orbitals brings, so the crystal may be unstable against one.", "The values with spin–orbit coupling rest on a further run, with no atom moved. All the others leave it out.", "The hull is built from a list of measured and predicted phases of these elements, in the same method. Most of those were relaxed by a learned potential and then loosely by DFT, which in a few left the potential's cell as it was.", "In our tests the cohesive energies of 22 transition metals missed by 0.4 eV per atom on average, and a compound carries its elements' errors in proportion.", "A label such as S1 counts that element's sites, in the structure's order.", "The formation energy is relative to fcc Pd (ferromagnetic in r²SCAN+rVV10, unlike the real metal; the moments lower that metal by about 10 meV per Pd atom), grey Sn and orthorhombic S₈.", "Our list of phases has no other structure of this formula, so none was compared."], "caution": "Some of these results are doubtful; see the notes after them.", "values": {"formation_energy_eV_per_atom": -0.389, "energy_above_hull_meV_per_atom": 43, "cohesive_energy_eV_per_atom": 3.76, "band_gap_eV": 0.47, "gap_is_direct": false, "least_direct_gap_eV": 0.92, "density_g_per_cm3": 4.75, "volume_Å3_per_atom": 20.61, "magnetic_order": "none", "formation_energy_with_spin_orbit_eV_per_atom": -0.387, "band_gap_with_spin_orbit_eV": 0.47, "least_direct_gap_with_spin_orbit_eV": 0.92, "dimensions_of_bonding": 2, "is_polar": false, "nearest_neighbours_Å": {"Pd–S": 2.41, "Sn–S": 2.54}, "neighbours": {"Pd": "6 S at 2.41 Å [PdS₆ octahedron, angles 83 to 97°]", "Sn": "6 S (2 at 2.54 and 4 at 2.56 Å) [SnS₆ octahedron, angles 84 to 96°]", "S1": "1 Pd at 2.41 Å and 2 Sn at 2.56 Å", "S2": "2 Pd at 2.41 Å and 1 Sn at 2.54 Å"}, "shortest_distances_of_other_pairs_Å": {"Pd–Sn": 3.59, "Pd–Pd": 3.61, "Sn–Sn": 3.61}, "lowest_mixture_of_other_formulas": [{"formula": "PdS2", "space_group": "Pbca", "share_of_atoms": 0.5, "formation_energy_eV_per_atom": -0.343, "structure_is_from": "the Materials Project"}, {"formula": "SnS2", "space_group": "P-3m1", "share_of_atoms": 0.5, "formation_energy_eV_per_atom": -0.521, "structure_is_from": "the Materials Project"}], "energy_above_that_mixture_meV_per_atom": 43}, "structure": {"cell": {"a": 6.196, "b": 3.61, "c": 5.529, "beta": 90.85}, "sites": [["Pd", "1a", 0, 0, 0], ["Sn", "1e", 0.5, 0.5, 0], ["S", "2m", 0.3192, 0, 0.2558], ["S", "2n", 0.1452, 0.5, 0.7654]], "relaxed_in": "r²SCAN+rVV10", "before_relaxation": {"source": "a calculated one from the Open Quantum Materials Database", "space_group": "P2/m", "cell": {"a": 6.245, "b": 3.625, "c": 7.126, "beta": 106.22}, "sites": [["Pd", "1a", 0, 0, 0], ["Sn", "1e", 0.5, 0.5, 0], ["S", "2m", 0.3795, 0, 0.2073], ["S", "2n", 0.0851, 0.5, 0.8078]]}}, "notes_on_the_results": {"notes": ["With a gap as narrow as this crystal's, r²SCAN+rVV10 can put the wrong valley lowest, as it does in Ge.", "The crystal's relaxation moved far from the starting structure.", "Through its 6 S, Pd shares edges with 2 Pd and 4 Sn. Through its 6 S, Sn shares edges with 4 Pd and 2 Sn.", "The strongest bonds, judged by their lengths, form layers, and the shortest contact between those is S–S at 3.42 Å.", "No moments survive from a start with parallel spins.", "The band gap is indirect, from Γ to a point near k = (0.21, 0.25, −0.2). The least direct gap lies at a point near k = (0.17, 0.21, −0.16). Here k is in the reciprocal axes of the conventional cell.", "In r²SCAN+rVV10, a gap as narrow as this crystal's is often half the real one, or less."]}, "run_times": {"relaxation_and_ground_state": ["The learned potential PET-MAD, first guess at the structure, which DFT may not use (6 atoms): 14 s on 4 vCPUs (Intel Xeon).", "r²SCAN+rVV10 single point, 3 runs (6 atoms): from 6 s (90 k-points) to 12 s (384 k-points) on 4 vCPUs (AMD EPYC), summing to 27 s.", "r²SCAN+rVV10 relaxation, 3 runs (6 atoms): from 7 s (144 k-points, 5 steps) to 13 s (120 k-points, 11 steps) on 16 vCPUs (AMD EPYC), summing to 31 s.", "r²SCAN+rVV10 single point with band energies (6 atoms, 180 k-points, bands at 281 k-points): 8 s on 16 vCPUs (AMD EPYC).", "r²SCAN+rVV10 single point with band energies, 2 runs (6 atoms, 180 k-points): 8 s (bands at 49 k-points) and 10 s (bands at 65 k-points) on 4 vCPUs (AMD EPYC).", "r²SCAN+rVV10+SOC single point with band energies (6 atoms, 90 k-points, bands at 14 k-points): 7 s on 16 vCPUs (AMD EPYC).", "Together these used 16 vCPU-minutes."]}}